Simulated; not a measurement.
{"formula": "YRh2Zn", "space_group": "Fm-3m", "property": "optical response and colour of a metal", "method": {"name": "r²SCAN", "program": "dft", "known_error": "In our tests on 21 metals, its reflectance near 633 nm missed the measured one by 4 percentage points in the median, but by 19 to 28 in copper, TiN and AuAl₂, and in an earlier test by 38 in VN."}, "notes": ["The spectrum is that of independent particles, without local fields or spin–orbit coupling. The free electrons' damping isn't calculated, but taken as 0.1 eV. The transitions between bands are smeared by 0.1 eV, and their lifetimes, which would smooth peaks and dips, are left out.", "A reflectance is a flat surface's at normal incidence, and the colour is that of its mirror reflection in daylight. They and ε are means over polarisations. The film is free-standing and has that mean ε, and the sunlight is AM1.5G. The sphere is far smaller than the wavelength, and a value for a range is a mean over photon energy. The dip is the lowest clear local minimum from 390 to 750 nm, and its place is only rough.", "The lowest plasmon is taken as the first energy at which ε₁ rises through zero with an ε₂ under 2, or under 5 if that zero is sharp. The strongest peak of energy loss can lie far higher. Over 8 eV ε₁ often grazes zero, so the plasmon can be many eV wide, and another zero could have counted. Its energy hasn't been tested against measurement."], "caution": "The crystal's structure or ground state is in some doubt; see the notes after the results.", "values": {"unscreened_plasma_energy_of_free_electrons_eV": 5.16, "lowest_plasmon_eV": 13.43, "interband_onset_eV": null, "reflectance_percent": {"450 nm": 50, "550 nm": 53, "633 nm": 46, "650 nm": 50}, "permittivity_at_633_nm": {"ε1": 0.23, "ε2": 13}, "dip_in_reflectance": {"wavelength_nm": 620, "reflectance_percent": 46}, "interband_ε2": {"0.5 eV": 11, "0.75 eV": 44, "1 eV": 32, "1.25 eV": 31, "1.5 eV": 29, "2 eV": 14, "3 eV": 11, "5 eV": 6.1}, "colour_CIELAB": {"L*": 77, "a*": -5, "b*": 2, "C*": 5}, "sunlight_absorbed_by_an_opaque_piece_percent": 41, "daylight_through_a_10_nm_film_percent": 26, "absorption_of_a_small_sphere_in_water_um2_per_um3": {"400 to 700 nm": 18, "700 to 1350 nm": 5.0}, "mean_interband_ε2_from_800_to_2500_nm": 32}, "structure": {"cell": {"a": 6.406}, "sites": [["Y", "4a", 0, 0, 0], ["Rh", "8c", 0.25, 0.25, 0.25], ["Zn", "4b", 0.5, 0.5, 0.5]], "relaxed_in": "r²SCAN", "starting_structure": "a calculated one from the Materials Project"}, "ground_state": {"method": "r²SCAN", "program": "dft", "energy_above_hull_meV_per_atom": 39, "magnetic_order": "none"}, "notes_on_the_results": {"notes": ["The mean ε₁ first rises through zero at 1.95 eV, but with an ε₂ of 13 that is too damped to count as a plasmon. The lowest zero that is sharp, or has little loss, is the plasmon at 13.43 eV.", "Up to 8 eV, the mean ε₂ of the transitions between bands has local peaks of 44 at 0.8 eV, 18 at 2.2 eV, 14 at 3.8 eV and 8.6 at 5.7 eV. It is already over 1 at 0.3 eV, the lowest energy that is looked at, so no onset is given. A clear window, in which it stays under 1 just above the plasmon, is looked for only where the plasmon lies under 5 eV.", "Between 0.5 and 5 eV, a small sphere of it in water absorbs with its most prominent peak at 4.52 eV, where its cross-section for each volume is 71 μm² per μm³ and ε is −1.8 + 6.3i. The sphere's plasmon needs ε₁ near −3.5 and a small ε₂.", "The remaining notes are on the crystal's structure and ground state.", "Another structure of this formula, one built by analogy with a form of YRh₂Ge, in space group P6_3/mmc, lies 30 meV per atom below the crystal."]}, "run_times": {"this_property": ["r²SCAN single point with independent-particle optics (4 atoms, 1,024 k-points, 65 bands, k·p interpolation between the k-points): 25 s on 4 vCPUs (Intel Xeon)."]}}